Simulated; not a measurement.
{"formula": "Ba2VF8", "space_group": "C2/m", "property": "band gap", "method": {"name": "HSE06, without phonons or spin–orbit coupling", "program": "dft", "known_error": "In our tests on 44 magnetic insulators of 3d metals, HSE06 missed the measured gap, mostly an edge of absorption, by 0.7 eV on average, and was usually too wide."}, "notes": ["Excitations within a partly filled d shell can absorb light far below this gap.", "Coordinates of k are in the reciprocal axes of the conventional cell.", "The remaining notes are on the crystal's structure and ground state.", "r²SCAN+U can choose the wrong magnetic order, or give one to a crystal that really has none.", "A U can give moments to a compound with one d electron that really has none, as it does the metal SrVO₃, and VO₂, whose ions really pair."], "caution": "The crystal's structure or ground state is in some doubt; see the notes after the results.", "values": {"band_gap_eV": 3.27, "gap_type": "direct", "valence_top_at": "zone-boundary point k = (0, 1, 0)", "conduction_bottom_at": "zone-boundary point k = (0, 1, 0)", "least_direct_gap_eV": 3.27, "sizes_of_the_largest_moments_within_atomic_spheres_μB": {"V": 0.78}}, "structure": {"cell": {"a": 6.351, "b": 14.874, "c": 4.702, "beta": 130.08}, "sites": [["Ba", "4g", 0, 0.3384, 0], ["V", "2a", 0, 0, 0], ["F", "4h", 0, 0.2401, 0.5], ["F", "4i", 0.2278, 0, 0.8776], ["F", "8j", 0.2219, 0.0884, 0.3362]], "relaxed_in": "r²SCAN+U (U = 1 eV on V)", "starting_structure": "a calculated one from the Alexandria database"}, "ground_state": {"method": "r²SCAN+U", "program": "dft", "energy_above_hull_meV_per_atom": 24, "band_gap_eV": 1.35, "magnetic_order": "ferromagnetic", "kind_of_order_is_decided_in_this_method": false}, "notes_on_the_results": {"notes": ["Both edges belong to the majority spin.", "The remaining notes are on the crystal's structure and ground state.", "The magnetic order is undecided, since the lowest states are too close to rank with confidence.", "The gap depends on the order: in r²SCAN+U and on the same k-points, another state, with opposed spins and no net moment, has a gap that is 0.16 eV wider."]}, "run_times": {"this_property": ["HSE06 single point with band energies (11 atoms, 48 k-points, bands at 3 k-points, spin-polarised): 31 s on 16 vCPUs (AMD EPYC)."]}}